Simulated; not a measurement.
{"formula": "GeAsTe3", "space_group": "P2_1/m", "property": "phonon spectrum", "method": {"name": "harmonic phonons by finite displacements in r²SCAN+rVV10", "program": "The DFT code for the forces and phonopy 4.13 for the interpolation, with our own scripts for the force constants and sums", "known_error": "In our tests on crystals that r²SCAN makes metals without moments, the entropy at 298 K was typically 2% from the measured one and at worst 13% too low (13 crystals), the highest optical frequency at Γ, without any longitudinal shift, typically 4% and at worst 14% (14), and the zone's boundary wasn't tested."}, "notes": ["The force constants are from frozen waves at 8 distinct wavevectors, on a superlattice that is at least 7 Å across. The softest waves were calculated again with more k-points.", "The electrons are smeared by 0.15 eV, which weakens any anomaly that comes from the Fermi surface.", "On a superlattice under 10 Å across the displacements may be off by 5% or more, since it has few of the long waves on which they rest.", "The sums over the modes are given whether or not the crystal survives to each temperature, and leave out anharmonicity, thermal expansion and the electrons' part.", "The k-points can move a metal's low modes far: in our tests a denser mesh raised one by half in one metal, and made a large imaginary one real in another.", "An instability that the Fermi surface causes between the calculated wavevectors could be missed, as could a weak one to a uniform strain.", "The Debye temperature is that of a Debye spectrum with the same mean frequency, and can lie far from the usual one, which rests on the sound waves.", "The dispersion's lines are in the reciprocal axes of the conventional cell, and run from Γ up to the wave that doubles the primitive cell. A point with * is interpolated, which is least sure for the lowest branches, and can make a real mode imaginary. On a superlattice under 10 Å across, a low mode with * can be off by half or more, as one was in our test of HfVGe.", "Wavevectors q are in the reciprocal axes of the conventional cell.", "The values leave out spin–orbit coupling."], "caution": "The crystal's structure or ground state is in some doubt; see the notes after the results.", "structure": {"cell": {"a": 7.128, "b": 3.934, "c": 10.529, "beta": 103.98}, "sites": [["Ge", "2e", 0.2267, 0.25, 0.0036], ["As", "2e", 0.3803, 0.25, 0.3507], ["Te", "2e", 0.5157, 0.25, 0.8295], ["Te", "2e", 0.7468, 0.25, 0.495], ["Te", "2e", 0.9672, 0.25, 0.1656]], "relaxed_in": "r²SCAN+rVV10", "starting_structure": "a calculated one from the Alexandria database"}, "values": {"has_imaginary_modes": false, "highest_frequency_cm-1": 210, "optical_frequencies_at_gamma_cm-1": [37, 42, 48, 56, 66, 69, 70, 71, 76, 89, 90, 90, 98, 101, 103, 107, 114, 116, 120, 131, 132, 132, 134, 184, 192, 197, 204], "frequencies_at_zone_boundary_cm-1": {"q = (1/2, 0, 1/2)": [15, 18, 44, 45, 45, 50, 52, 62, 64, 71, 76, 83, 88, 90, 92, 94, 98, 102, 104, 112, 119, 120, 131, 133, 140, 140, 178, 184, 190, 192], "q = (0, 0, 1/2)": [20, 26, 26, 30, 43, 54, 61, 62, 64, 67, 67, 69, 87, 94, 94, 97, 98, 102, 106, 111, 120, 127, 133, 134, 142, 147, 166, 178, 201, 210], "q = (1/2, 0, 0)": [29, 30, 30, 43, 48, 48, 55, 58, 65, 66, 72, 76, 83, 88, 92, 94, 97, 104, 107, 115, 121, 131, 131, 133, 149, 153, 160, 166, 196, 201], "q = (1/2, 1/2, 0)": [44, 44, 58, 58, 64, 64, 70, 70, 81, 81, 87, 87, 93, 93, 101, 101, 104, 104, 113, 113, 119, 119, 131, 131, 140, 140, 155, 155, 197, 197], "q = (0, 1/2, 1/2)": [47, 47, 52, 52, 70, 70, 76, 76, 78, 78, 81, 81, 91, 91, 100, 100, 106, 106, 108, 108, 119, 119, 130, 130, 144, 144, 157, 157, 187, 187], "q = (0, 1/2, 0)": [47, 47, 59, 59, 63, 63, 75, 75, 80, 80, 83, 83, 92, 92, 98, 98, 104, 104, 108, 108, 116, 116, 132, 132, 138, 138, 167, 167, 184, 184], "q = (1/2, 1/2, 1/2)": [48, 48, 58, 58, 65, 65, 69, 69, 78, 78, 83, 83, 94, 94, 101, 101, 107, 107, 111, 111, 121, 121, 124, 124, 134, 134, 177, 177, 189, 189]}, "dispersion_cm-1": {"(ζ, 0, 0)": {"ζ = 0": [0, 0, 0, 37, 42, 48, 56, 66, 69, 70, 71, 76, 89, 90, 90, 97, 101, 103, 107, 114, 116, 120, 131, 131, 132, 134, 183, 192, 197, 204], "ζ = 1/4*": [15, 19, 29, 38, 40, 53, 56, 59, 67, 70, 73, 74, 82, 91, 92, 96, 97, 103, 106, 116, 121, 128, 132, 133, 134, 138, 172, 187, 199, 199], "ζ = 1/2": [29, 30, 30, 43, 48, 48, 55, 58, 65, 66, 72, 76, 83, 88, 92, 94, 97, 104, 107, 115, 121, 131, 131, 133, 149, 153, 160, 166, 196, 201]}, "(0, ζ, 0)": {"ζ = 0": [0, 0, 0, 37, 42, 48, 56, 66, 69, 70, 71, 76, 89, 90, 90, 97, 101, 103, 107, 114, 116, 120, 131, 131, 132, 134, 183, 192, 197, 204], "ζ = 1/4*": [27, 32, 45, 58, 61, 66, 70, 71, 80, 82, 86, 87, 90, 93, 95, 97, 98, 103, 106, 107, 119, 120, 130, 131, 143, 147, 163, 170, 184, 191], "ζ = 1/2": [47, 47, 59, 59, 63, 63, 75, 75, 80, 80, 83, 83, 92, 92, 98, 98, 104, 104, 108, 108, 116, 116, 132, 132, 138, 138, 167, 167, 184, 184]}, "(0, 0, ζ)": {"ζ = 0": [0, 0, 0, 37, 42, 48, 56, 66, 69, 70, 71, 76, 89, 90, 90, 97, 101, 103, 107, 114, 116, 120, 131, 131, 132, 134, 183, 192, 197, 204], "ζ = 1/4*": [10, 13, 24, 36, 39, 51, 59, 63, 69, 69, 70, 71, 85, 93, 93, 97, 100, 102, 106, 112, 119, 125, 132, 133, 134, 143, 172, 188, 199, 208], "ζ = 1/2": [20, 26, 26, 30, 43, 54, 61, 62, 64, 67, 67, 69, 87, 94, 94, 97, 98, 102, 106, 111, 120, 127, 133, 134, 142, 147, 166, 178, 201, 210]}}, "density_of_states": {"bin_width_cm-1": 20, "percent_of_modes": [1, 4, 12, 16, 21, 17, 12, 6, 4, 7, 0]}, "mean_frequency_cm-1": 101, "mean_frequency_by_element_cm-1": {"Ge": 117, "As": 116, "Te": 91}, "debye_temperature_of_the_mean_frequency_K": 194, "widest_gap_cm-1": 0, "zero_point_energy_meV_per_atom": 18.9, "vibrational_free_energy_meV_per_atom": {"50 K": 17, "100 K": 10, "200 K": -20, "298 K": -62, "600 K": -234, "1000 K": -523}, "vibrational_entropy_J_per_K_mol_atoms": {"50 K": 8.4, "100 K": 20.4, "200 K": 35.9, "298 K": 45.6, "600 K": 62.8, "1000 K": 75.5}, "isochoric_heat_capacity_J_per_K_mol_atoms": {"50 K": 13.4, "100 K": 20.6, "200 K": 23.7, "298 K": 24.4, "600 K": 24.8, "1000 K": 24.9}, "isochoric_specific_heat_at_298_K_J_per_g_K": 0.23, "mean_on_site_force_constant_N_per_m": {"Ge": 67, "As": 72, "Te": 71}, "rms_displacement_along_one_axis_at_298_K_Å": {"Ge": 0.135, "As": 0.14, "Te": 0.117}, "rms_displacement_along_one_axis_at_0_K_Å": {"Ge": 0.051, "As": 0.051, "Te": 0.042}, "rms_displacement_by_axis_at_298_K_Å": {"Ge": {"a": 0.14, "b": 0.125, "c": 0.145}, "As": {"a": 0.154, "b": 0.13, "c": 0.14}, "Te": {"a": 0.121, "b": 0.111, "c": 0.115}}}, "ground_state": {"method": "r²SCAN+rVV10", "program": "dft", "energy_above_hull_meV_per_atom": 52, "magnetic_order": "none"}, "notes_on_the_results": {"notes": ["The zone's boundary is listed only where a wave doubles the cell. The softest mode there has 56% of its kinetic energy on Te, 27% on As and 17% on Ge, and moves the atoms mostly along b. As moves furthest.", "The spectrum has no gap wider than 6 cm⁻¹.", "The remaining notes are on the crystal's structure and ground state.", "Another structure of this formula, one built by analogy with a form of SnGeTe₃, in space group P-31m, whose strongest bonds, judged by their lengths, form layers, lies 37 meV per atom below the crystal."]}, "run_times": {"this_property": ["r²SCAN+rVV10 single point, 104 runs: from 8 s (10 atoms, 240 k-points) to 3.3 min (20 atoms, 240 k-points) on 16 vCPUs, summing to 1.9 h.", "phonopy, phonon spectrum and thermal properties from given force constants (10 atoms): 2 s on 4 vCPUs (AMD EPYC).", "phonopy, phonon density of states from given force constants (10 atoms): 2 s on 4 vCPUs (AMD EPYC).", "phonopy, phonon dispersion from given force constants (10 atoms): 2 s on 4 vCPUs (AMD EPYC).", "Together these used 31 vCPU-hours."]}}